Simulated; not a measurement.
{"formula": "LaAu3Ga2", "space_group": "C2/m", "property": "optical response and colour of a metal", "method": {"name": "r²SCAN", "program": "dft", "known_error": "In our tests on 21 metals, its reflectance near 633 nm missed the measured one by 4 percentage points in the median, but by 19 to 28 in copper, TiN and AuAl₂, and in an earlier test by 38 in VN."}, "notes": ["The spectrum is that of independent particles, without local fields or spin–orbit coupling. The free electrons' damping isn't calculated, but taken as 0.1 eV. The transitions between bands are smeared by 0.1 eV, and their lifetimes, which would smooth peaks and dips, are left out.", "A reflectance is a flat surface's at normal incidence, and the colour is that of its mirror reflection in daylight. They and ε are means over polarisations. The film is free-standing and has that mean ε, and the sunlight is AM1.5G. The sphere is far smaller than the wavelength, and a value for a range is a mean over photon energy.", "r²SCAN puts the filled d bands of Au too high, so any transitions from them begin too low, in a true metal by some tenths of an eV. r²SCAN misplaces the f levels of La, so the transitions from or to them are unreliable.", "The lowest plasmon is taken as the first energy at which ε₁ rises through zero with an ε₂ under 2, or under 5 if that zero is sharp. The strongest peak of energy loss can lie far higher. Over 8 eV ε₁ often grazes zero, so the plasmon can be many eV wide, and another zero could have counted. Its energy hasn't been tested against measurement."], "structure": {"cell": {"a": 16.885, "b": 4.419, "c": 7.496, "beta": 117.17}, "sites": [["La", "4i", 0.1507, 0, 0.2218], ["Au", "4i", 0.0349, 0, 0.7081], ["Au", "4i", 0.3193, 0, 0.0634], ["Au", "4i", 0.3792, 0, 0.4929], ["Ga", "4i", 0.191, 0, 0.7063], ["Ga", "4i", 0.4878, 0, 0.1518]], "relaxed_in": "r²SCAN", "starting_structure": "a calculated one from the Alexandria database"}, "values": {"unscreened_plasma_energy_of_free_electrons_eV": 4.05, "least_unscreened_plasma_energy_over_polarisations_eV": 3.26, "polarisation_of_plasmon_and_onset": "in the direction in which the crystal conducts best", "lowest_plasmon_eV": 11.68, "interband_onset_eV": null, "reflectance_percent": {"450 nm": 47, "550 nm": 58, "633 nm": 64, "650 nm": 64}, "permittivity_at_633_nm": {"ε1": -9.2, "ε2": 16}, "interband_ε2": {"0.5 eV": 100, "0.75 eV": 60, "1 eV": 37, "1.25 eV": 28, "1.5 eV": 22, "2 eV": 15, "3 eV": 9.3, "5 eV": 7.7}, "plasmonic_quality_−ε1/ε2_at_633_nm": 0.58, "colour_CIELAB": {"L*": 81, "a*": 1, "b*": 11, "C*": 11}, "sunlight_absorbed_by_an_opaque_piece_percent": 36, "daylight_through_a_10_nm_film_percent": 33, "width_of_hyperbolic_range_eV": 0.0, "absorption_of_a_small_sphere_in_water_um2_per_um3": {"400 to 700 nm": 23, "700 to 1350 nm": 4.9}, "mean_interband_ε2_from_800_to_2500_nm": 44}, "ground_state": {"method": "r²SCAN", "program": "dft", "energy_above_hull_meV_per_atom": 58, "magnetic_order": "none"}, "notes_on_the_results": {"notes": ["The free electrons' plasma energy is 4.05 eV (4.9 along b, 3.9 at 52° from a and 3.3 at 25° from c). The plasmon is given for light polarised in the direction in which the crystal conducts best. With the transitions between bands, the lowest plasmon lies at 11.68 eV, where that polarisation's ε₁ rises through zero and ε₂, with the free electrons' part, is 1.3.", "For light polarised in the direction in which the crystal conducts best, the ε₂ of the transitions between bands is already over 1 at 0.3 eV, the lowest energy that is looked at, so no onset is given. A clear window, in which it stays under 1 just above the plasmon, is looked for only where the plasmon lies under 5 eV.", "At 633 nm, depending on the polarisation, the reflectance runs from 57 to 67%, a contrast of 10 points.", "The absorption of a small sphere of it in water has no strong, clear peak between 0.5 and 5 eV, but rises to 68 μm² per μm³ by 5 eV. The sphere's plasmon needs ε₁ near −3.5 and a small ε₂.", "From 3.17 eV to 4.70 eV, ε₁ is negative for one polarisation and positive for another, and that is the widest of several such stretches. But to count as hyperbolic it has to be larger in size than ε₂ in both, and no such range is 0.05 eV wide. Within that stretch it comes nearest at 4.04 eV, where ε is −1.5 + 9.1i along b and 1.2 + 8.2i at 30° from c.", "The remaining notes are on the crystal's structure and ground state.", "Another structure of this formula, one from Alexandria in space group C2/m too but with its atoms arranged differently, lies 45 meV per atom below the crystal."]}, "run_times": {"this_property": ["r²SCAN single point with independent-particle optics (12 atoms, 240 k-points, 60-point k-mesh for the optics, 192 bands, k·p interpolation between the k-points): 74 s on 16 vCPUs (Intel Xeon)."]}}